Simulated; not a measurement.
{"formula": "Cu5P", "space_group": "C2/m", "property": "orbital make-up of the electronic states", "method": {"name": "r²SCAN, with Löwdin's projections of the states", "program": "our DFT code", "known_error": "In our tests on 61 crystals, our DFT code and VASP agreed within 0.05 eV on a centre and 1 point on a share nine times in ten, but another choice of orbitals often changes a share by 10 to 60% of itself, and typically moves a centre by 0.1 eV, or by 0.3 for an early metal's d and 0.7 for a metal's p."}, "notes": ["Our DFT code projects the states on free atoms' orbitals, made orthogonal by Löwdin's method, and our own script averages over energy, so counts and shares are approximate.", "A shell's centre is the mean energy of the middle 80% of its filled states, over all its element's atoms, and its marks are the means around their 10% and 90% points. Its count includes its share of the bonds, so a formally empty shell has one too.", "Energies are from the Fermi level, and states are counted down to −12 eV, or −17 for P 3p. A shell may have gaps between its marks, so its centre is a mean and needn't be a level. Weight in a distant band can pull a mark far out, and the centre too.", "Densities of states are of both spins, and are converged to about 5%, except beside narrow peaks and in dips. Those at the Fermi level are averaged over about 0.1 eV, so beside a steep edge they take in its tail."], "caution": "Some of these results are doubtful; see the notes after them.", "values": {"filled_shells": {"Cu 3d": {"electrons_per_atom": 9.7, "centre_eV": -3.38, "lower_mark_eV": -4.9, "upper_mark_eV": -2.1}, "P 3p": {"electrons_per_atom": 4.1, "centre_eV": -5.15, "lower_mark_eV": -7.9, "upper_mark_eV": -0.9}}, "states_at_the_fermi_level_per_eV_per_atom": 0.32, "mean_states_per_eV_per_atom_in_ranges_from_the_fermi_level": {"−1.5 to 0 eV": 0.36, "−0.3 to 0 eV": 0.32, "0 to 0.3 eV": 0.31, "0 to 1.5 eV": 0.26}, "shares_at_the_fermi_level_percent": {"Cu 3d": 27, "P 3p": 20, "the rest": 54}, "states_at_the_fermi_level_per_eV_per_atom_of_its_element": {"Cu 3d": 0.1, "P 3p": 0.38}}, "structure": {"cell": {"a": 4.35, "b": 7.848, "c": 4.29, "beta": 107.07}, "sites": [["Cu", "2a", 0, 0, 0], ["Cu", "4g", 0, 0.3355, 0], ["Cu", "4h", 0, 0.1651, 0.5], ["P", "2d", 0, 0.5, 0.5]], "relaxed_in": "r²SCAN", "starting_structure": "a calculated one from the Alexandria database"}, "ground_state": {"method": "r²SCAN", "program": "our DFT code", "energy_above_hull_meV_per_atom": 105, "magnetic_order": "none"}, "notes_on_the_results": {"notes": ["Within 1.5 eV of the Fermi level the density of states, per eV and atom and averaged over about 0.1 eV, is highest (0.58) at the lower end of that range. Within 1.5 eV of the Fermi level it is lowest (0.21) at +0.85 eV.", "The rest of the states lies in shells that aren't named, such as most elements' outer s, or in no orbital, as between the atoms. At the Fermi level it is so large that the named shells are a poor description. Most metals' empty p shells aren't projected on, so their neighbours' counts and shares take in part of that weight.", "The remaining notes are on the crystal's structure and ground state.", "Another structure of this formula, one from Alexandria in space group Cmmm, lies 41 meV per atom below the crystal."]}, "run_times": {"this_property": ["Our DFT code, r²SCAN single point with density of states (6 atoms, 900 k-points, 5,184-point k-mesh for the density of states): 36 s on 16 vCPUs (Intel Xeon)."]}}